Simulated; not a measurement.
{"formula": "CrTa4Se4", "space_group": "Pbam", "property": "magnetic ground state among collinear orders", "method": {"name": "r²SCAN+rVV10", "program": "dft", "known_error": "On metals of V to Ni other than oxides and halides in our tests, it told rightly whether a magnet has a net moment or is an antiferromagnet in 82 of 96, made strong magnets' net moments 14% too large on average, and gave moments to 13 of 22 that have no magnetic order. Its competing phases and elements may have used any of our builds. Put on one zero, their energies agreed within 0.13 meV per atom in nine of ten, but about one magnetic run in fifty ended in another state."}, "notes": ["The values leave out spin–orbit coupling.", "r²SCAN puts the magnetic metals Cr, Fe and Co too low in energy beside many of their compounds, so this crystal's energy above the hull may be too high."], "caution": "Some of these results are doubtful; see the notes after them.", "values": {"magnetic_order": "none", "kind_of_order_is_decided_in_this_method": true, "net_moment_μB_per_formula_unit": 0.0}, "structure": {"cell": {"a": 9.892, "b": 17.425, "c": 4.678}, "sites": [["Cr", "4e", 0, 0, 0.25], ["Ta", "4g", 0.0815, 0.1265, 0], ["Ta", "4g", 0.2235, 0.954, 0], ["Ta", "4h", 0.1005, 0.8781, 0.5], ["Ta", "4h", 0.2155, 0.0571, 0.5], ["Se", "4g", 0.1584, 0.8067, 0], ["Se", "4g", 0.1575, 0.5905, 0], ["Se", "4h", 0.1276, 0.201, 0.5], ["Se", "4h", 0.1457, 0.4267, 0.5]], "relaxed_in": "r²SCAN+rVV10", "starting_structure": "a guess, made by putting other elements into another crystal's structure, and relaxing or resizing it with learned potentials"}, "ground_state": {"method": "r²SCAN+rVV10", "program": "dft", "energy_above_hull_meV_per_atom": 37}, "notes_on_the_results": {"notes": ["The crystal's relaxation moved far from the starting structure.", "No lower state came from starting with parallel or opposed spins.", "Spin–orbit coupling takes the ground state's density of states at the Fermi level from 0.17 to 0.21 per eV per atom."]}}